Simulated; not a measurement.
{"formula": "Ag2GaBO4", "space_group": "I-4", "property": "Bader charges", "method": {"name": "r²SCAN, with Bader's analysis of the density", "program": "our DFT code", "known_error": "In our tests on over 100 crystals, our DFT code's and VASP's mean charges of an element differed by 0.01 e in the median, and by about 0.3 e at most, in perchlorates, where our DFT code's match a calculation with all the electrons."}, "notes": ["A Bader charge is not an oxidation state: in a salt it's usually smaller, and in an alloy it also counts how the atoms share the space.", "Our own script averages the atoms' charges, and gives any maximum of the density on a bond between two like atoms of a non-metal or metalloid to those atoms.", "The remaining notes are on the crystal's structure and ground state.", "r²SCAN puts Cu's and Ag's filled d levels too high, so such a compound's gap is typically 0.8 to 1.5 eV too narrow, and can close."], "values": {"mean_charges_e": {"Ag": 0.62, "Ga": 1.94, "B": 2.43, "O": -1.4}, "mean_basin_volumes_Å3": {"Ag": 17.0, "Ga": 8.1, "B": 1.2, "O": 11.7}}, "structure": {"cell": {"a": 4.894, "c": 7.507}, "sites": [["Ag", "2a", 0, 0, 0], ["Ag", "2c", 0, 0.5, 0.25], ["Ga", "2b", 0, 0, 0.5], ["B", "2d", 0, 0.5, 0.75], ["O", "8g", 0.1277, 0.2842, 0.6385]], "relaxed_in": "r²SCAN", "starting_structure": "a calculated one from the Alexandria database"}, "ground_state": {"method": "r²SCAN", "program": "our DFT code", "energy_above_hull_meV_per_atom": 77, "magnetic_order": "none"}, "run_times": {"this_property": ["Our DFT code, r²SCAN single point with Bader charges (8 atoms, 432 k-points): 12 s on 4 vCPUs (AMD EPYC)."]}}